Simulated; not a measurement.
{"formula": "ZrRhPtGa", "space_group": "I-4m2", "property": "relaxed structure and formation energy", "method": {"name": "r²SCAN", "program": "dft", "known_error": "On alloys and other crystals with few anions or none in our tests, it missed measured formation enthalpies by 0.05 eV per atom and volumes by 1.5% on average. Its competing phases and elements may have used any of our builds. Put on one zero, their energies agreed within 0.13 meV per atom in nine of ten, but about one magnetic run in fifty ended in another state."}, "notes": ["A learned potential took the relaxation's first steps, and DFT finished it. No distortion of lower symmetry was looked for, except any that an order of spins or orbitals brings, so the crystal may be unstable against one.", "The values with spin–orbit coupling rest on a further run, with no atom moved. All the others leave it out.", "The hull is built from a list of measured and predicted phases of these elements, in the same method. Most of those were relaxed by a learned potential and then loosely by DFT, which in a few left the potential's cell as it was.", "In our tests the cohesive energies of 22 transition metals missed by 0.4 eV per atom on average, and a compound carries its elements' errors in proportion.", "The states at the Fermi level are averaged over about 0.1 eV.", "The formation energy is relative to ω-Zr (lower in r²SCAN than its usual form), fcc Rh, fcc Pt and α-Ga.", "Our list of phases has no other structure of this formula, so none was compared."], "values": {"formation_energy_eV_per_atom": -0.956, "energy_above_hull_meV_per_atom": 61, "cohesive_energy_eV_per_atom": 5.87, "band_gap_eV": 0.0, "states_at_fermi_level_per_eV_per_atom": 0.14, "unenhanced_sommerfeld_coefficient_mJ_per_K2_per_mol_of_atoms": 0.33, "density_g_per_cm3": 11.95, "volume_Å3_per_atom": 15.94, "magnetic_order": "none", "formation_energy_with_spin_orbit_eV_per_atom": -0.946, "band_gap_with_spin_orbit_eV": 0.0, "states_at_fermi_level_with_spin_orbit_per_eV_per_atom": 0.13, "dimensions_of_bonding": 3, "is_polar": false, "nearest_neighbours_Å": {"Rh–Ga": 2.79, "Zr–Pt": 2.79, "Zr–Rh": 2.79}, "neighbours": {"Zr": "4 Rh at 2.79 Å, 4 Pt at 2.79 Å and 4 Ga at 2.90 Å [cuboctahedron]", "Rh": "4 Zr at 2.79 Å, 4 Ga at 2.79 Å and 4 Pt at 2.90 Å [cuboctahedron]", "Pt": "4 Zr at 2.79 Å, 4 Ga at 2.79 Å and 4 Rh at 2.90 Å [cuboctahedron]", "Ga": "4 Rh at 2.79 Å, 4 Pt at 2.79 Å and 4 Zr at 2.90 Å [cuboctahedron]"}, "lowest_mixture_of_other_formulas": [{"formula": "Pt2ZrGa", "space_group": "P6_3/mmc", "share_of_atoms": 0.5, "formation_energy_eV_per_atom": -1.089, "structure_is_from": "our own calculations"}, {"formula": "Rh2ZrGa", "space_group": "I4/mmm", "share_of_atoms": 0.5, "formation_energy_eV_per_atom": -0.945, "structure_is_from": "OQMD"}], "energy_above_that_mixture_meV_per_atom": 61}, "structure": {"cell": {"a": 4.094, "c": 7.607}, "sites": [["Zr", "2a", 0, 0, 0], ["Rh", "2c", 0, 0.5, 0.25], ["Pt", "2d", 0, 0.5, 0.75], ["Ga", "2b", 0, 0, 0.5]], "relaxed_in": "r²SCAN", "before_relaxation": {"source": "a calculated one from the Alexandria database", "space_group": "I-4m2", "cell": {"a": 4.13, "c": 7.661}, "sites": [["Zr", "2a", 0, 0, 0], ["Rh", "2c", 0, 0.5, 0.25], ["Pt", "2d", 0, 0.5, 0.75], ["Ga", "2b", 0, 0, 0.5]]}}, "notes_on_the_results": {"notes": ["No lower state came from starting with parallel spins.", "It has no gap, as the valence and conduction bands overlap, by at least 0.51 eV.", "With spin–orbit coupling it has no gap, as the valence and conduction bands overlap by at least 0.45 eV. Without it there is none, as they overlap by at least 0.51 eV. The two overlaps come from different k-points, so a change in them needn't all be the coupling's."]}, "run_times": {"relaxation_and_ground_state": ["The learned potential PET-MAD, first guess at the structure, which DFT may not use (4 atoms): 27 s on 4 vCPUs (Intel Xeon).", "r²SCAN single point, 4 runs (4 atoms): from 6 s (600 k-points, light settings) to 11 s (600 k-points, spin-polarised, light settings) on 4 vCPUs (AMD EPYC), summing to 35 s.", "r²SCAN relaxation (4 atoms, 600 k-points, 6 steps): 12 s on 4 vCPUs (AMD EPYC).", "r²SCAN relaxation (4 atoms, 3,456 k-points, 4 steps): 12 s on 16 vCPUs (AMD EPYC).", "r²SCAN single point with band energies, 3 runs (4 atoms, 800 k-points): from 8 s (bands at 42 k-points) to 19 s (bands at 301 k-points) on 4 vCPUs (AMD EPYC), summing to 38 s.", "r²SCAN single point with band energies (4 atoms, 800 k-points, bands at 918 k-points): 13 s on 16 vCPUs (AMD EPYC).", "r²SCAN single point with density of states (4 atoms, 14×14×14 k-mesh): 21 s on 4 vCPUs (AMD EPYC).", "r²SCAN+SOC single point with density of states (4 atoms, 14×14×14 k-mesh): 22 s on 16 vCPUs (AMD EPYC).", "r²SCAN+SOC single point with band energies (4 atoms, 14×14×14 k-mesh, bands at 10 k-points): 17 s on 16 vCPUs (AMD EPYC).", "Together these used 26 vCPU-minutes."]}}